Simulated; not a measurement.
{"material": "amorphous Al₇₉Y₂₁ oxide", "family": "amorphous high-κ oxides", "design": {"base": "Al", "second": "Y", "second_percent": 21, "third": null, "third_percent": 0, "fourth": null, "fourth_percent": 0, "nitrogen": 0}, "nominal_atomic_percent": {"Al": 31.6, "O": 60.0, "Y": 8.4}, "method": "One cell of this glass, which learned potentials quenched from the melt and DFT then relaxed. One cell's values scatter about the glass's. Springs kept the hot anions from pairing. So fast a quench leaves more disorder than a real glass has, and the composition may really crystallise or unmix. VASP then calculated the cells in r²SCAN+rVV10 at one k-point, without spin. A learned potential proposes how the ions follow a strain or a field, and directions in which it slides are pinned. That can leave one cell's modulus a fifth too high. The moduli are Voigt's averages, an upper bound. Neighbours are counted within 1.32 times the cation's usual distance to its three nearest anions, and their means are over the cations. The mean bond length averages each kind of bond's median. The formation energy is from the elements' crystals and molecules, with no correction. The electrons' responses are plain r²SCAN's. The spectrum is of independent electrons on a finer mesh, with the empty bands raised by HSE06's shift. Tauc's line is fitted where α is 30,000 to 200,000 per cm, and no gap is given where it ends well below the cells' lowest transitions. The index is at 633 nm, from ε∞ in a finite field, with that spectrum's dispersion.", "check_against_measurements": {"summary": "Against measurements on dense films and bulk glasses of oxides and oxynitrides, this method's mean error, and its root-mean-square error in a change, were: density 1% low and 5% (45 cases); Young's modulus 18% low and 21% (29 cases); index 1% high and 3% (34 cases); dielectric constant κ 3% low and 37% (76 cases); Tauc gap 13% low and 23% (31 cases, and 1 with no value). Over amorphous materials of all sorts, they were 1% high and 2% for 50 bond lengths, and 1% high and 13% for 53 coordination numbers. No formation energy or thermal conductivity was compared.", "properties": {"density": {"bar": "met", "least_change_taken_as_resolved": "12%"}, "Young's modulus": {"bar": "missed, with an error in a change of 21% (23% among films), against a bar of 11% and 64% for predicting no change", "least_change_taken_as_resolved": "26%"}, "refractive index": {"bar": "missed, with an error in a change of 4.1% among films, against a bar of 3.5% and 19% for predicting no change", "least_change_taken_as_resolved": "7%"}, "dielectric constant κ": {"bar": "missed, with an error in a change of 37% (45% among films), against a bar of 15% and 90% for predicting no change", "least_change_taken_as_resolved": "57%"}, "Tauc gap": {"bar": "missed, with an error in a change of 23%, against a bar of 9% and 39% for predicting no change", "least_change_taken_as_resolved": "26%"}, "mean bond length": {"bar": "missed, with an error in a change of 2.7% among films, against a bar of 2% and 22% for predicting no change", "least_change_taken_as_resolved": "4%"}, "mean coordination number": {"bar": "missed, with an error in a change of 13% (15% among films), against a bar of 10% and 69% for predicting no change", "least_change_taken_as_resolved": "17%"}}}, "atoms_in_the_cell": {"Al": 32, "O": 60, "Y": 8}, "density_g_per_cm3": 3.576, "youngs_modulus_gpa": 108.713, "mean_coordination": 4.875, "mean_bond_length_angstrom": 1.957, "formation_energy_ev_per_atom": -3.342, "static_dielectric_constant": 10.159, "refractive_index": 1.736, "tauc_gap_ev": 5.731, "bulk_modulus_gpa": 97.547, "shear_modulus_gpa": 41.359, "electronic_dielectric_constant": 2.961, "hse06_gap_between_levels_at_gamma_ev": 5.089, "failures": [], "structure_from_the_learned_potential": {"cubic_cell_side_angstrom": 10.594, "positions_angstrom": {"Al": [[5.846, 7.563, 3.835], [2.801, 6.154, 8.591], [5.01, 6.713, 6.502], [4.162, 3.574, 7.786], [4.314, 8.693, 9.145], [6.686, 4.789, 7.862], [5.415, 3.006, 10.444], [3.447, 0.963, 9.108], [9.19, 6.098, 9.325], [2.04, 6.777, 5.543], [9.611, 3.016, 7.33], [9.818, 0.269, 2.125], [5.074, 0.674, 2.497], [9.544, 0.872, 9.315], [7.067, 5.616, 0.421], [2.042, 7.879, 0.427], [1.945, 0.844, 1.492], [0.284, 5.491, 7.571], [6.814, 8.763, 1.366], [3.463, 3.168, 1.916], [9.608, 8.804, 0.353], [8.168, 3.494, 5.35], [8.206, 7.348, 6.722], [2.854, 1.311, 5.953], [9.892, 5.758, 4.405], [6.556, 0.423, 10.313], [1.281, 10.106, 9.785], [9.026, 8.26, 3.588], [7.119, 10.015, 7.872], [1.691, 5.644, 2.712], [5.199, 9.958, 5.426], [9.729, 5.821, 1.483]], "O": [[5.604, 3.692, 8.813], [8.928, 7.041, 5.153], [6.754, 2.97, 4.539], [0.577, 8.421, 10.054], [7.941, 9.381, 0.166], [0.113, 10.44, 8.433], [3.642, 3.363, 0.194], [7.293, 8.332, 3.082], [1.616, 6.575, 7.271], [10.11, 0.289, 0.323], [9.791, 6.724, 2.942], [9.247, 6.986, 0.234], [8.371, 9.0, 7.207], [3.54, 10.378, 5.446], [9.487, 6.624, 7.685], [9.229, 4.18, 4.139], [2.756, 4.414, 8.353], [2.954, 9.863, 8.83], [9.304, 9.69, 4.64], [0.759, 0.591, 2.911], [2.321, 6.182, 10.264], [6.897, 2.095, 0.467], [2.9, 2.748, 4.905], [1.901, 9.691, 0.985], [3.679, 6.281, 5.383], [4.963, 1.274, 9.856], [5.891, 10.284, 1.269], [5.573, 8.19, 5.504], [5.816, 5.836, 3.576], [4.177, 7.198, 8.061], [1.107, 5.655, 4.425], [10.578, 5.045, 9.243], [5.849, 9.497, 8.978], [1.796, 2.614, 1.891], [3.818, 8.093, 0.087], [5.784, 4.536, 0.858], [8.355, 4.813, 1.322], [6.37, 0.134, 6.469], [3.518, 1.896, 7.551], [8.041, 3.969, 7.05], [1.45, 8.357, 5.116], [3.247, 4.767, 2.705], [9.154, 2.043, 5.858], [9.693, 9.102, 2.121], [0.093, 4.154, 6.515], [0.609, 4.915, 1.543], [6.359, 7.152, 0.826], [5.117, 4.623, 6.66], [4.998, 2.519, 2.556], [7.832, 0.646, 8.933], [1.998, 1.244, 10.168], [6.722, 6.446, 7.041], [5.834, 0.074, 3.94], [8.658, 1.395, 2.806], [7.565, 5.451, 9.333], [2.1, 7.239, 2.126], [10.048, 2.48, 8.896], [3.375, 0.501, 2.48], [4.484, 8.176, 2.936], [1.123, 0.978, 5.836]], "Y": [[7.317, 3.159, 2.285], [0.715, 2.439, 4.279], [7.788, 0.627, 4.743], [4.702, 4.196, 4.491], [1.461, 3.714, 10.284], [4.383, 6.431, 1.489], [0.106, 9.692, 6.34], [2.553, 9.203, 3.3]]}}, "structure_relaxed_by_dft": {"cubic_cell_side_angstrom": 10.558, "positions_angstrom": {"Al": [[5.81, 7.559, 3.807], [2.815, 6.111, 8.577], [4.998, 6.68, 6.461], [4.168, 3.544, 7.75], [4.341, 8.628, 9.113], [6.656, 4.772, 7.846], [5.364, 2.991, 10.455], [3.458, 0.95, 9.029], [9.159, 6.096, 9.281], [2.042, 6.77, 5.514], [9.598, 2.995, 7.359], [9.806, 0.231, 2.212], [5.091, 0.742, 2.447], [9.54, 0.862, 9.348], [7.037, 5.614, 0.403], [2.064, 7.811, 0.455], [1.814, 0.843, 1.378], [0.294, 5.478, 7.544], [6.765, 8.747, 1.362], [3.351, 2.887, 2.056], [9.596, 8.78, 0.368], [8.154, 3.485, 5.382], [8.172, 7.348, 6.697], [2.812, 1.326, 5.87], [9.847, 5.75, 4.39], [6.543, 0.423, 10.28], [1.345, 10.014, 9.694], [8.982, 8.234, 3.582], [7.083, 10.021, 7.838], [1.704, 5.592, 2.723], [5.153, 9.937, 5.375], [9.686, 5.82, 1.463]], "O": [[5.574, 3.692, 8.816], [8.905, 7.056, 5.135], [6.753, 2.945, 4.569], [0.605, 8.369, 10.048], [7.937, 9.41, 0.212], [0.087, 10.354, 8.436], [3.613, 3.217, 0.324], [7.257, 8.337, 3.075], [1.64, 6.544, 7.248], [10.137, 0.324, 0.408], [9.695, 6.693, 2.93], [9.197, 6.988, 0.223], [8.319, 9.02, 7.126], [3.491, 10.366, 5.304], [9.472, 6.64, 7.649], [9.198, 4.159, 4.144], [2.771, 4.373, 8.346], [2.987, 9.797, 8.75], [9.276, 9.699, 4.584], [0.829, 0.481, 2.947], [2.334, 6.113, 10.258], [6.842, 2.064, 0.539], [2.848, 2.707, 4.754], [1.97, 9.641, 0.972], [3.674, 6.26, 5.34], [4.983, 1.268, 9.747], [5.823, 10.242, 1.241], [5.542, 8.179, 5.48], [5.793, 5.83, 3.539], [4.189, 7.145, 8.034], [1.085, 5.659, 4.419], [10.542, 5.041, 9.213], [5.872, 9.435, 8.963], [1.569, 2.595, 1.839], [3.824, 8.018, 0.074], [5.752, 4.543, 0.836], [8.328, 4.797, 1.283], [6.279, 0.164, 6.457], [3.516, 1.879, 7.46], [8.03, 3.948, 7.077], [1.45, 8.351, 5.074], [3.201, 4.643, 2.695], [9.123, 2.022, 5.888], [9.697, 9.039, 2.127], [0.096, 4.127, 6.507], [0.6, 4.943, 1.542], [6.336, 7.14, 0.825], [5.111, 4.588, 6.626], [5.065, 2.573, 2.625], [7.826, 0.662, 8.912], [1.994, 1.196, 10.061], [6.708, 6.417, 6.986], [5.798, 0.103, 3.9], [8.739, 1.451, 2.881], [7.528, 5.475, 9.284], [2.112, 7.204, 2.161], [10.053, 2.46, 8.92], [3.365, 0.832, 2.28], [4.467, 8.207, 2.911], [1.088, 0.99, 5.83]], "Y": [[7.318, 3.186, 2.318], [0.598, 2.407, 4.226], [7.732, 0.651, 4.761], [4.686, 4.16, 4.439], [1.477, 3.728, 10.306], [4.372, 6.339, 1.506], [0.091, 9.664, 6.305], [2.529, 9.252, 3.273]]}}, "run_times": ["melt and quench on the learned potential PET-MAD-S 1.6, 6 runs (100 atoms): 3,110 to 4,288 s each on 4 vCPUs (AMD EPYC, Intel Xeon).", "r²SCAN+rVV10 relaxation in VASP, 6 runs (100 atoms): 208 to 643 s each on 16 vCPUs (AMD EPYC, Intel Xeon).", "r²SCAN response to a field in VASP, 4 runs (100 atoms): 832 to 1,912 s each on 16 vCPUs (AMD EPYC, Intel Xeon).", "r²SCAN+rVV10 force constants in VASP, 4 runs (100 atoms): 391 to 484 s each on 16 vCPUs (AMD EPYC, Intel Xeon).", "r²SCAN+rVV10 elastic constants in VASP, 6 runs (100 atoms): 559 to 1,022 s each on 16 vCPUs (AMD EPYC, Intel Xeon).", "HSE06 levels in VASP, 4 runs (100 atoms): 124 to 392 s each on 16 vCPUs (AMD EPYC, Intel Xeon).", "r²SCAN optical spectrum in VASP, 4 runs (100 atoms): 426 to 762 s each on 16 vCPUs (AMD EPYC)."]}